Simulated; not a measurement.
{"formula": "Ni8P2S", "space_group": "C2/m", "property": "electric field gradients and quadrupole couplings", "method": {"name": "r²SCAN", "program": "our DFT code", "known_error": "In our tests on 74 crystals, 83 quadrupole couplings of various elements lay typically 10% from the measured ones, and within 25% four times in five, though small ones can be far off."}, "notes": ["The gradients are for atoms at rest. Vzz is the tensor's principal value of largest size. A coupling is the size of eQVzz/h, for the isotope's tabulated quadrupole moment Q (Stone, IAEA, INDC(NDS)-0833, 2021). A site's number counts its element's sites in the structure's order.", "The gradient at Ni1, Ni2, Ni3 and Ni4 is less sure than the known error says. In our repeats of gradients over 0.3 × 10²¹ V/m² that passed our other checks, our DFT code's and VASP's sizes differed by over a quarter at 17 of 48 sites of Ni and 12 of 44 of Ir, against 4% of all others."], "caution": "Some of these results are doubtful; see the notes after them.", "values": {"sites": {"Ni1": {"Vzz_1e21_V_per_m2": -3.0, "asymmetry": 0.93, "isotope": "61Ni", "quadrupole_coupling_size_MHz": 11.7, "highest_NQR_line_MHz": 6.66}, "Ni2": {"Vzz_1e21_V_per_m2": 2.38, "asymmetry": 0.24, "isotope": "61Ni", "quadrupole_coupling_size_MHz": 9.33, "highest_NQR_line_MHz": 4.71}, "Ni3": {"Vzz_1e21_V_per_m2": 3.38, "asymmetry": 0.79, "isotope": "61Ni", "quadrupole_coupling_size_MHz": 13.2, "highest_NQR_line_MHz": 7.28}, "Ni4": {"Vzz_1e21_V_per_m2": 4.04, "asymmetry": 0.84, "isotope": "61Ni", "quadrupole_coupling_size_MHz": 15.8, "highest_NQR_line_MHz": 8.78}, "P": {"Vzz_1e21_V_per_m2": -1.62, "asymmetry": 0.35}, "S": {"Vzz_1e21_V_per_m2": 2.48, "asymmetry": 0.53, "Vzz_axis": "along a (towards a neighbouring Ni)", "isotope": "33S", "quadrupole_coupling_size_MHz": 4.16, "highest_NQR_line_MHz": 2.18}}}, "structure": {"cell": {"a": 13.696, "b": 3.539, "c": 5.185, "beta": 107.11}, "sites": [["Ni", "4i", 0.0913, 0, 0.4455], ["Ni", "4i", 0.1679, 0, 0.971], ["Ni", "4i", 0.2856, 0, 0.6793], ["Ni", "4i", 0.4666, 0, 0.2285], ["P", "4i", 0.3191, 0, 0.3021], ["S", "2a", 0, 0, 0]], "relaxed_in": "r²SCAN", "starting_structure": "a calculated one from the Alexandria database"}, "ground_state": {"method": "r²SCAN", "program": "our DFT code", "energy_above_hull_meV_per_atom": 86, "magnetic_order": "none"}, "notes_on_the_results": {"notes": ["By Löwdin's projections, S's p orbital along the axis of Vzz holds 1.51 electrons, and the two across it 1.55 each on average. These counts move charge from anions to cations, so they compare only between sites with like neighbours, and to about 0.03 electron. In our tests an imbalance of under 0.2 electron followed the gradient poorly.", "At Ni1, Ni2, Ni3, Ni4 and P, a coarser mesh of k-points may change the gradient by up to a quarter, or by 0.04 × 10²¹ V/m² where it is small.", "Where the asymmetry is near 1, Vzz's sign and axis say little."]}, "run_times": {"this_property": ["Our DFT code, r²SCAN single point with electric field gradients, 2 runs (11 atoms): 40 s (768 k-points) and 42 s (1,600 k-points) on 16 vCPUs (Intel Xeon).", "Our DFT code, r²SCAN single point (11 atoms, 768 k-points): 20 s on 16 vCPUs (AMD EPYC).", "Together these used 27 vCPU-minutes."]}}